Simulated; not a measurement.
{"formula": "Rb2CuNiO4", "space_group": "Fdd2", "property": "magnetic ground state among collinear orders", "method": {"name": "r²SCAN+U (U = 2.4 eV on Ni)", "program": "dft", "known_error": "On oxides and halides with a U in our tests, it told rightly whether a magnet has a net moment or is an antiferromagnet in 158 of 184, missed measured ordered moments by 0.3 μB on average, and gave an order to 10 of 11 that really have none. Its competing phases and elements may have used any of our builds. Put on one zero, their energies agreed within 0.13 meV per atom in nine of ten, but about one magnetic run in fifty ended in another state."}, "notes": ["The moments are spins alone, and a site's is that within a sphere whose radius is about 0.4 of its atom's shortest bond.", "A label such as O1 counts that element's sites, in the structure's order.", "r²SCAN binds monovalent Cu in oxides too weakly against divalent Cu and the metal, by about 0.1 eV for each Cu atom in our test against measurement. So it makes Cu₂O unstable against CuO and Cu, though the real one is stable.", "In our tests on oxides, the gap in r²SCAN with a U missed measured ones by 0.5 eV on average, and was about as often too wide as too narrow.", "With a U, an order of the d orbitals can distort a crystal far more than it really does."], "caution": "Some of these results are doubtful; see the notes after them.", "structure": {"cell": {"a": 5.364, "b": 13.426, "c": 18.799}, "sites": [["Rb", "8a", 0, 0, 0], ["Rb", "8a", 0, 0, 0.3359], ["Cu", "8a", 0, 0, 0.1675], ["Ni", "8a", 0, 0, 0.6661], ["O", "16b", 0.0039, 0.3391, 0.9209], ["O", "16b", 0.0053, 0.3422, 0.4135]], "relaxed_in": "r²SCAN+U (U = 2.4 eV on Ni)", "starting_structure": "a calculated one from the Alexandria database"}, "values": {"magnetic_order": "antiferromagnetic", "kind_of_order_is_decided_in_this_method": true, "net_moment_μB_per_formula_unit": 0.0, "site_moments_μB": {"Ni": [0.86, -0.86], "O1": [0.07, -0.07], "O2": [0.04, -0.04]}, "list_of_orders": [{"order": "the ground state's order (spins opposed in all of the Ni–Ni pairs at 5.36 Å, 1/4 at 5.93 Å and half at 7.23 Å)", "energy_meV_per_magnetic_atom": -1.4}, {"order": "spins opposed in all of the Ni–Ni pairs at 5.36 Å, 3/4 at 5.93 Å and half at 7.23 Å", "energy_meV_per_magnetic_atom": -1.4}, {"order": "spins opposed in none of the Ni–Ni pairs at 5.36 Å, half at 5.93 Å and all at 7.23 Å", "energy_meV_per_magnetic_atom": 0.0}, {"order": "parallel spins", "energy_meV_per_magnetic_atom": 0}]}, "ground_state": {"method": "r²SCAN+U", "program": "dft", "energy_above_hull_meV_per_atom": 99}, "notes_on_the_results": {"notes": ["By their coarse meshes of k-points, the list's energies can be several meV off.", "The crystal's structure is within 0.1 Å of space group Fddd.", "The crystal's relaxation began in space group Fddd with 16 atoms in the primitive cell, and didn't keep that symmetry.", "Spins are opposed in all of the Ni–Ni pairs at 5.36 Å and in 1/4 at 5.93 Å. The spins form (1 −1 1) layers 1.2 to 3.6 Å apart, two up and two down.", "This is the lowest state found from 12 collinear starts. The list's distances and energies, per Ni, are from rougher runs with fewer k-points, on the structure relaxed from parallel spins. With the full k-points, and relaxed only where that promised a gain, this state lies 1.4 meV per Ni below parallel spins. Relaxing this order promised next to no gain, so its structure is the one to which the parallel start relaxed. The list leaves out further states, from 0.0 up.", "The electrons with a U may settle in several states, and this is the lowest that a search found in this cell. The orbitals with a U have less symmetry than the starting structure, and the atoms were free to follow. A run that starts from free atoms' orbitals, with high parallel spins, ends instead in another insulating state. That lies 13 meV per atom above the lowest state that a search of the orbitals finds, with both on a starting guess that a learned potential had relaxed and DFT hadn't."]}}